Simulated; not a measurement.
{"step": "N2O* → NO* + N*", "covered_by": "PhEt*, 3 in the cell, or 1.7 a nm²", "abbreviations": {"PhEt": "ethylbenzene, C8H10"}, "face": "Mo(110)", "about": "Part of a network of reactions for the thermal atomic layer deposition of Mo on itself. The slab was cut from the crystal at rev-vdW-DF2's lattice (a = 3.149 Å), and is 6.7 Å thick, with its lowest 50% of atoms held. In rev-vdW-DF2's tests of this slab with Cl, CO and an adatom, a finer k-mesh than the energies' moved an energy of adsorption by up to 0.03 eV (1.5%), a wider cell (where the site was the same) by 0.02 eV (0.8%), and more held layers by 0.02 eV (0.9%), where the percentages are of those energies' mean size. ", "method": "Plane-wave PAW DFT in our DFT code. rev-vdW-DF2 made the structures and vibrations, from starts that learned potentials proposed, and r²SCAN+rVV10, optB88-vdW and RPBE are single points on those structures. optB88-vdW is close kin to rev-vdW-DF2, so their agreement shows little. RPBE has no dispersion, so it binds large fragments too weakly, to the slab and to each other. A star marks what is adsorbed. Energies are electronic, with no zero-point energy unless they say so. PET-MAD ran with D3 dispersion. The slab is Mo100, with its lowest 50 atoms held, in a cell of 1.75 nm² by 25 Å, with a dipole correction. Its k-mesh is 2×2 shifted for structures and 3×3 for energies, which are extrapolated from a Gaussian smearing of 0.2 eV. Each energy had a search for lower electronic states. rev-vdW-DF2's also tested for a magnet, and the other methods have spin only where it found one. In a bond or a structure the slab's atoms are marked (s) and the layer's (l), and z is from the slab's highest atom under the layer alone. Atoms count as bonded within 1.22 times the sum of their covalent radii plus 0.1 Å, and hollows of different stacking aren't told apart. Wavenumbers are with the slab held still, so by the reduced mass the stretch of a bond to one of its atoms is too low, by up to about half where that atom is much the lighter. The layer is held still too, so the stretch of a heavy atom's bond to one of its light atoms can be several times too low. The layer's copies are spectators, and whatever the equation names is added to them. Every structure has that same count, which stay whole on the slab but are arranged anew, and its energy is taken against the layer alone, as its own search arranged it, which needn't be the lowest way. What is added can squeeze the spectators into the rest of a small cell, which can cost more than on a wide face at this coverage. Only a metal atom that is added, bare or in a complex, may bond to spectators, and not if one of its ligands is their like. Any other bond to one counts as another species, and so as another step. Whether such a layer would form, or last at a process's temperature, isn't tested here. Each reactant and product is at its lowest found, in a cell of its own with the whole layer. But N2O* was sought by landing the free molecule, so a lower form may lie behind a barrier. A path may pass through such a form, and the values still count from the given one.", "the_layer_alone_in_rev-vdW-DF2": {"copies_by_their_bonds": {"C to 1 Mo (×3); C to 2 Mo (×2); C to 3 Mo": 3}}, "search": "The learned potential PET-MAD began 18 scans and 40 guesses with the bonds half made, tried tops in 64 further arrangements of the spectators, and refined the lowest. DFT tried 3 of its lowest paths, and a lower one may exist. Moves between sites, of the spectators too, are taken to be faster than the step.", "known_errors": ["Against 15 barriers of small molecules on Ru, Rh, Ir and NiAl, derived from measurements (three are those of functionals that match molecular beams, one of them RPBE), the mean absolute error was 0.41 eV (46% of the mean size) in rev-vdW-DF2, 0.50 (55%) in r²SCAN+rVV10, 0.35 (39%) in optB88-vdW and 0.16 (18%) in RPBE. On average rev-vdW-DF2 put the 7 from the gas 0.56 eV (77%) too low, the 5 splittings on the surface 0.29 eV (31%) too low and the 3 recombinations 0.28 eV (22%) too high. In rev-vdW-DF2, 29 differences between them of over 0.2 eV (0.87 on average) were 58% off, and 86% had the right sign. So rev-vdW-DF2 missed our pass mark (0.2 eV and 25%, with differences under 50% off and 85% right in sign). RPBE met it. Trends between faces are barely tested. No measured case had a halogen, a precursor or a large ligand, or was on Mo or a silicide.", "That check is of clean faces. Among spectators only two values were checked, water's binding among O on Ru and CO's barrier to burning among O on Rh (with 0.44 of a layer, against the measured 0.5), and the mean absolute error was 0.18 eV (20% of the mean size) in rev-vdW-DF2, 0.33 (37%) in r²SCAN+rVV10, 0.18 (21%) in optB88-vdW and 0.27 (30%) in RPBE. These are too few for a pass.", "A lower arrangement may exist. A fragment that is no step's reactant has seldom had such a start.", "Of 161 random states and tops on covered faces, a search twice as long from another seed found one lower by over 0.1 eV for 29 (18%), by 1.12 eV at most, and only a higher one for 25. It found one for 1 of the 2 that had none.", "In 14 random cases with no spin in the narrower cells, VASP's r²SCAN+rVV10 gave the saddles' heights over their two ends within 0.008 eV of this program's on average (1.0% of their mean size), and 0.04 eV at worst."], "outcome": "The top is a saddle that was converged on DFT's forces, with a negative curvature along its mode. DFT relaxations from its two sides gave the structures before and after it. Those could stop at 0.05 eV/Å, so either may be a shelf and no true minimum.", "top_above_the_reactants_eV": {"covered": {"rev-vdW-DF2": 0.51, "r²SCAN+rVV10": 0.59, "optB88-vdW": 0.49, "RPBE": 0.4, "range": "0.19 eV, 38% of their mean size (0.10 eV without RPBE)"}}, "top_above_the_free_molecule_eV": {"covered": {"rev-vdW-DF2": -2.49, "r²SCAN+rVV10": -2.68, "optB88-vdW": -2.55, "RPBE": -1.35, "range": "1.33 eV, 59% of their mean size (0.19 eV without RPBE)", "signs": "agree"}}, "top_above_the_products_eV": {"covered": {"rev-vdW-DF2": 2.65, "r²SCAN+rVV10": 2.9, "optB88-vdW": 2.64, "RPBE": 2.51, "range": "0.39 eV, 15% of their mean size (0.26 eV without RPBE)"}}, "reaction_energy_eV": {"covered": {"rev-vdW-DF2": -2.14, "r²SCAN+rVV10": -2.31, "optB88-vdW": -2.16, "RPBE": -2.11, "range": "0.20 eV, 9% of their mean size (0.17 eV without RPBE)", "signs": "agree"}}, "entrance": "PET-MAD pressed the molecule through the layer onto the slab and lifted it off in several ways, and DFT relaxed only the highest point of the lowest one or two, with the height of its centre held and springs that keep its bonds from stretching far, which can raise it. A point whose layer then moved by over 0.8 Å is passed over, so the easiest way in may be lower. It lay 6.5 Å from the slab, and at -0.07 eV against the free molecule in rev-vdW-DF2. So no clear barrier over the gas was seen, but the potential may hide one further in. The layer moved by up to 0.6 Å in that relaxation, so a point further in may lie higher.", "rates": {"about": "By transition-state theory, at kT/h over the highest in free energy of the top and the two sides, with no tunnelling, diffusion or count of equivalent paths. Where two fragments meet, a constant is per site, and is to be multiplied by both coverages. The adsorbate's atoms vibrate harmonically on a rigid slab, with imaginary modes and those under 50 cm⁻¹ raised to that, which understates the entropy of what is loosely bound. They leave out the layer's own vibrations and the entropy of its arrangements.", "°C": [200, 300, 400], "forward": {"rev-vdW-DF2_zero_point_change_to_the_top_eV": -0.04, "rev-vdW-DF2_prefactor_over_the_top_at_300_°C_per_s": "1.0e+13", "log10_rate_constant_per_s": {"rev-vdW-DF2": [8.1, 9.0, 9.6], "r²SCAN+rVV10": [7.2, 8.2, 9.0], "optB88-vdW": [8.3, 9.1, 9.8], "RPBE": [9.2, 9.9, 10.4], "range": [2.0, 1.7, 1.4], "range_without_RPBE": [1.1, 0.9, 0.8]}}, "backward": {"rev-vdW-DF2_zero_point_change_to_the_top_eV": -0.01, "rev-vdW-DF2_prefactor_over_the_top_at_300_°C_per_s": "8.5e+12", "log10_rate_constant_per_s": {"rev-vdW-DF2": [-15.2, -10.3, -6.8], "r²SCAN+rVV10": [-17.8, -12.4, -8.7], "optB88-vdW": [-15.1, -10.2, -6.8], "RPBE": [-13.8, -9.1, -5.8], "range": [4.0, 3.3, 2.9], "range_without_RPBE": [2.7, 2.2, 1.9]}}, "from_the_gas": {"about": "Of an ideal gas that is trapped at every collision, and then either leaves or takes this step, on 15 sites a nm². It assumes a free way to where the path begins, which may be a ready hole in the layer, so the real chance may be orders of magnitude lower.", "collisions_per_site_and_s_at_10_Pa": [12000.0, 11000.0, 10000.0], "log10_chance_per_collision_if_the_way_in_is_free": {"rev-vdW-DF2": [0.0, 0.0, 0.0], "r²SCAN+rVV10": [0.0, 0.0, 0.0], "optB88-vdW": [0.0, 0.0, 0.0], "RPBE": [0.0, 0.0, 0.0], "range": [0.0, 0.0, 0.0], "range_without_RPBE": [0.0, 0.0, 0.0]}}}, "in_rev-vdW-DF2": {"apart": {"N2O*": "N to 3 Mo; N to 1 Mo; O to 2 Mo", "N*": "N to 3 Mo", "NO*": "N to 3 Mo; O to 2 Mo"}, "along_the_path": {"before": {"eV_against_the_top_on_the_structures_mesh": -0.51, "parting_N1–N2_Å": 1.32, "bonded": "N to 3 Mo; N to 1 Mo; O to 2 Mo"}, "top": {"eV_against_the_top_on_the_structures_mesh": 0.0, "parting_N1–N2_Å": 1.78, "bonded": "N to 3 Mo; N to 2 Mo; O to 1 Mo"}, "after": {"eV_against_the_top_on_the_structures_mesh": -2.31, "parting_N1–N2_Å": 3.11, "bonded": "N to 3 Mo (×2); O to 2 Mo"}}, "at_the_top": {"bonds_to_the_slab_Å": {"N1–Mo(s)": [2.0, 2.02, 2.17], "N2–Mo(s)": [2.06, 2.64], "O3–Mo(s)": [2.08]}, "own_bonds_Å": {"N1–N2": 1.78, "N2–O3": 1.31}, "bader_charge_e": -1.81, "bader_charges_e": {"N1": -1.01, "N2": -0.15, "O3": -0.65}, "work_function_eV": {"the_layer_alone": 3.58, "with_it": 3.75}, "wavenumbers_cm-1": "370i 160 219 319 375 395 471 562 997", "to_the_nearest_spectators_Å": ["O3–H(l) 2.41", "N1–H(l) 2.64", "N2–H(l) 3.38"], "structure_Å": "N1 0.00 0.00 1.08; N2 1.64 0.14 1.78; O3 2.09 -1.08 1.93; Mo(s) -0.34 -1.56 -0.12; Mo(s) -1.25 1.09 -0.08; Mo(s) 1.51 1.04 -0.07; Mo(s) 2.50 -1.55 -0.05; H(l) 1.11 -3.24 2.37; H(l) -1.97 0.45 2.78; H(l) 3.66 2.74 2.55"}}, "notes": ["Some of the clean face's values are from a cell of another width.", "The clean face's top is no saddle."], "doubts": ["Some of these results are doubtful; see the notes after them."], "notes_on_the_results": {"doubts": ["On PET-MAD 12 of 56 starts of N2O* broke up, so it may split where it reaches the slab, as most of those starts put it in a ready hole in the layer. Its state is only the lowest that stayed whole."]}, "run_times": ["a search for a fragment's layers with the learned potential PET-MAD (226 atoms): 3,383 s on 16 vCPUs (AMD EPYC).", "anneals by molecular dynamics, and relaxations with a learned potential, and not DFT (154 atoms): 136 s on one shared H100.", "relaxations with a learned potential, and not DFT (154 atoms): 2 s on one shared H100.", "rev-vdW-DF2 relaxation of a slab in our DFT code, 5 runs (154 atoms): 256 to 524 s each on 16 vCPUs (AMD EPYC, Intel Xeon).", "a run of our DFT code that needed more memory, 2 runs (154 to 157 atoms): 186 to 346 s each on 16 vCPUs (AMD EPYC).", "rev-vdW-DF2 single point on a slab in our DFT code, with a search for lower electronic states, 2 runs (154 to 157 atoms): 247 to 259 s each on 32 vCPUs (AMD EPYC).", "a search for a fragment's poses with the learned potential PET-MAD (103 atoms): 1,418 s on 16 vCPUs (Intel Xeon).", "a search for a step's saddles with the learned potential PET-MAD, 2 runs (103 to 157 atoms): 1,305 to 3,849 s each on 16 vCPUs (AMD EPYC, Intel Xeon).", "a search for a fragment's poses among spectators with the learned potential PET-MAD (157 atoms): 2,198 s on 16 vCPUs (AMD EPYC).", "rev-vdW-DF2 search for a saddle and its ends in our DFT code, with the learned potential PET-MAD choosing the steps (157 atoms): 8,574 s on 16 vCPUs (Intel Xeon).", "rev-vdW-DF2 single point on a slab in our DFT code, with a search for lower electronic states, 2 runs (154 atoms): 61 to 548 s each on 16 vCPUs (AMD EPYC).", "r²SCAN+rVV10 single point on a slab in our DFT code, with a search for lower electronic states, 2 runs (154 to 157 atoms): 332 to 643 s each on 16 vCPUs (AMD EPYC, Intel Xeon).", "optB88-vdW single point on a slab in our DFT code, with a search for lower electronic states, 2 runs (154 to 157 atoms): 117 to 487 s each on 16 vCPUs (AMD EPYC, Intel Xeon).", "RPBE single point on a slab in our DFT code, with a search for lower electronic states, 2 runs (154 to 157 atoms): 88 to 296 s each on 16 vCPUs (AMD EPYC, Intel Xeon).", "rev-vdW-DF2 force constants of an adsorbate by finite differences in our DFT code (157 atoms): 705 s on 16 vCPUs (AMD EPYC)."]}